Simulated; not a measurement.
{"formula": "Y2Mn17C2", "space_group": "P1", "property": "plasma frequency and Fermi velocity", "method": {"name": "r²SCAN", "program": "The DFT code and BoltzTraP2 26.3.1", "known_error": "In our tests on 28 metals, its plasma frequencies missed the measured ones by 13% in the median and were mostly too high, most of all in the magnets Fe and FeSn, at 1.7 and 2.6 times the measured."}, "notes": ["BoltzTraP2 interpolated the bands from 982 irreducible k-points. The sums over the Fermi surface are at 300 K, without spin–orbit coupling. The plasma frequency is Drude's, unscreened. All electrons are taken to have one mean free path λ, which isn't calculated. Correlations that make electrons heavier are left out.", "These are the figures of the magnetic order that is given, and can change much with that order.", "The remaining notes are on the crystal's structure and ground state.", "r²SCAN can give a metal moments that are too large, or that the real one lacks, and can choose the wrong order.", "r²SCAN's large moments on Mn made several metals' volumes over 5% too large in our tests."], "caution": "The crystal's structure or ground state is in some doubt; see the notes after the results.", "values": {"plasma_frequency_eV": 1.12, "rms_fermi_velocity_1e5_m_per_s": 1.01, "resistivity_times_mean_free_path_1e-16_ohm_m2": 43.7, "lowest_plasma_frequency_eV": 1.03, "highest_plasma_frequency_eV": 1.2, "resistivity_times_mean_free_path_along_best_axis_1e-16_ohm_m2": 39.6, "resistivity_times_mean_free_path_along_worst_axis_1e-16_ohm_m2": 49.9, "spin_polarisation_of_current_percent": 21}, "structure": {"cell": {"a": 6.783, "b": 6.786, "c": 6.827, "alpha": 82.88, "beta": 82.93, "gamma": 82.55}, "sites": [["Y", "1a", 0, 0, 0], ["Y", "1a", 0.3266, 0.3244, 0.3114], ["Mn", "1a", 0.0194, 0.0067, 0.5147], ["Mn", "1a", 0.0204, 0.5198, 0.996], ["Mn", "1a", 0.1748, 0.6512, 0.648], ["Mn", "1a", 0.3161, 0.3016, 0.8183], ["Mn", "1a", 0.3192, 0.8062, 0.3128], ["Mn", "1a", 0.3802, 0.6747, 0.9441], ["Mn", "1a", 0.3828, 0.9483, 0.6593], ["Mn", "1a", 0.5382, 0.9986, 0.0006], ["Mn", "1a", 0.5694, 0.5534, 0.573], ["Mn", "1a", 0.6558, 0.9527, 0.378], ["Mn", "1a", 0.6598, 0.3812, 0.9552], ["Mn", "1a", 0.6683, 0.6493, 0.1711], ["Mn", "1a", 0.6756, 0.1629, 0.6646], ["Mn", "1a", 0.7674, 0.7533, 0.7457], ["Mn", "1a", 0.8239, 0.3013, 0.3194], ["Mn", "1a", 0.9486, 0.6658, 0.3706], ["Mn", "1a", 0.9675, 0.362, 0.6593], ["C", "1a", 0.1665, 0.6631, 0.1525], ["C", "1a", 0.6666, 0.1601, 0.1637]], "relaxed_in": "r²SCAN", "starting_structure": "a calculated one from the Alexandria database"}, "ground_state": {"method": "r²SCAN", "program": "dft", "energy_above_hull_meV_per_atom": 29, "magnetic_order": "ferrimagnetic"}, "notes_on_the_results": {"notes": ["The plasma frequency is 1.20 eV at 15° from [011], 1.13 at 19° from [1−10] and 1.03 at 15° from [11−1], with a root mean square of 1.12.", "The resistivity times λ is 39.6 × 10⁻¹⁶ Ω m² at 21° from [111], 42.8 at 13° from [1−10] and 49.9 at 13° from [11−1], with a harmonic mean of 43.7.", "The mean plasma frequency is 0.87 eV for the majority spin and 0.71 eV for the minority spin, which add in squares. In these sums the two spins have 0.36 and 0.33 states per eV and atom, with root-mean-square velocities of 1.09 and 0.92 × 10⁵ m/s. With one relaxation time, the current's spin polarisation is 21%, in favour of the majority spin.", "The remaining notes are on the crystal's structure and ground state.", "The crystal's relaxation began in space group C2/m with 21 atoms in the primitive cell, and didn't keep that symmetry.", "A non-collinear magnetic order, of which none was calculated, is likely to be lower."]}, "run_times": {"this_property": ["r²SCAN single point with band energies, 11 runs (21 atoms, 288 k-points, spin-polarised): from 2.1 min (bands at 193 k-points) to 5.5 min (bands at 246 k-points) on 16 vCPUs, summing to 37 min.", "BoltzTraP2, band interpolation and Boltzmann transport, 3 runs (21 atoms): from 3 s (21 bands, 132 irreducible k-points) to 6 s (22 bands, 982 irreducible k-points) on 4 vCPUs (Intel Xeon), summing to 13 s.", "Together these used 9.9 vCPU-hours."]}}